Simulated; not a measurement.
{"material": "amorphous Al₁O₁.₀₉N₀.₂₇ on 4H-SiC", "family": "amorphous insulators on GaN and silicon carbide", "design": {"channel": "4H-SiC", "host": "Al", "guest": "Al", "share": 0.4, "nitrogen": 0.2}, "what": "one periodic stack of amorphous Al₁O₁.₀₉N₀.₂₇ and 4H-SiC(0001), with two interfaces", "formula": "Al50C120H24N16O63Si120", "method": "Quenched from the melt with the learned potential PET-MAD, and partly relaxed in r²SCAN with the channel's inner planes held. The barriers use this stack's line-up, HSE06 edges for the channel, and dielectric-dependent PBE0 edges for the vibrating glass. The channel is two mirrored halves, whose backs are capped with hydrogen and face each other across a gap.", "check_against_measurements": {"summary": "Barriers for holes were compared with 18 photoemission values from three groups, mostly of simple oxides on GaN. A change of insulator within one group's values was 0.63 eV off, against 1.03 eV for predicting no change, but among the metal oxides alone it was hardly better than predicting no change. Barriers for electrons failed the same check (1.6 eV off, no better than no change), and oxynitrides, the interface's own dipole and the other properties are unchecked.", "properties": {"barrier for holes": {"bar": "missed, with an error in a change of 0.63 eV, where 0.5 was allowed and predicting no change gives 1.03", "least_change_taken_as_resolved": "0.65 eV"}}, "failed": {"barrier for electrons": "an error in a change of 1.63 eV, against a bar of 0.50 and 1.60 for predicting no change"}}, "known_limit": "Against 12 measured cases on GaN and SiC, ten of this method's conduction edges were within about 0.8 eV, as often high as low. MgO's was about 3 eV too low, and that of an oxide of Al and Ti 1.5 eV too high. So a change in the barrier for electrons between insulators was no better than predicting none.", "caveats": ["By our own rule, a cell is partly crystallised if its cations' strongest Bragg peak is over half a perfect crystal's. Glassy ones have 0.15 to 0.4 of it, and some lie between.", "The hybrid's gaps of these glasses can miss those of real films by about 2 eV either way. Silica's is 9.9 eV against a measured 8.9 (Afanas'ev and Stesmans, 2000), and MgO's barriers on GaN are 2.3 eV for holes and 0.1 for electrons, against a measured 1.2 and 2.8 (Supardan and colleagues, 2019)."], "against_photoemission": "This very pair wasn't compared. In the check's Al₂O₃ on 4H-SiC, the insulator's conduction edge over the channel's valence edge is 0.82 eV below one group's measured value, and the barrier for holes is 0.71 eV above one group's measured value. Nitrogen moves the valence edge, and this design may miss by another amount.", "quench_ps": 13.8, "partly_crystallised": false, "strongest_bragg_peak_of_the_cations": 0.175, "barriers_ev": {"electrons": 1.262, "holes": 1.527}, "r2scan_gap_at_one_k_point_ev": 2.271, "largest_force_left_ev_angstrom": 0.079, "structure_from_learned_potential": {"lattice_angstrom": [[9.228, 5.328, 0.0], [-9.228, 5.328, 0.0], [0.0, 0.0, 44.943]], "sites_fractional": [["Si", 0.9992, 0.5018, 0.6101], ["Si", 0.1684, 0.8327, 0.6074], ["Si", 0.0019, 0.0034, 0.6095], ["Si", 0.1588, 0.3281, 0.6115], ["Si", 0.3331, 0.6642, 0.6115], ["Si", 0.3281, 0.1657, 0.6089], ["Si", 0.4889, 0.4943, 0.6109], ["Si", 0.6655, 0.8351, 0.6116], ["Si", 0.4958, 0.9976, 0.6109], ["Si", 0.6632, 0.3454, 0.611], ["Si", 0.84, 0.6724, 0.6102], ["Si", 0.8306, 0.1637, 0.6084], ["C", 0.1674, 0.6656, 0.5958], ["C", 0.3336, 0.0006, 0.5958], ["C", 0.1654, 0.1687, 0.5948], ["C", 0.3274, 0.4977, 0.5964], ["C", 0.4989, 0.8333, 0.5966], ["C", 0.4956, 0.3333, 0.5955], ["C", 0.665, 0.6653, 0.599], ["C", 0.8305, 0.9973, 0.5954], ["C", 0.6623, 0.1702, 0.5983], ["C", 0.8331, 0.5033, 0.5963], ["C", 0.0013, 0.8344, 0.5952], ["C", 0.9959, 0.3331, 0.5961], ["Si", 0.1671, 0.666, 0.5537], ["Si", 0.3337, 0.0001, 0.5535], ["Si", 0.1666, 0.1677, 0.5536], ["Si", 0.332, 0.4993, 0.5543], ["Si", 0.4998, 0.8332, 0.5542], ["Si", 0.4991, 0.3335, 0.5537], ["Si", 0.6663, 0.6665, 0.5548], ["Si", 0.8326, 0.9992, 0.5537], ["Si", 0.6653, 0.1673, 0.5545], ["Si", 0.8332, 0.5005, 0.5539], ["Si", 0.9999, 0.8332, 0.5534], ["Si", 0.9998, 0.3334, 0.554], ["C", 0.1667, 0.5, 0.5398], ["C", 0.3333, 0.8333, 0.5398], ["C", 0.1667, 1.0, 0.5398], ["C", 0.3333, 0.3333, 0.5398], ["C", 0.5, 0.6667, 0.5398], ["C", 0.5, 0.1667, 0.5398], ["C", 0.6667, 0.5, 0.5398], ["C", 0.8333, 0.8333, 0.5398], ["C", 0.6667, 1.0, 0.5398], ["C", 0.8333, 0.3333, 0.5398], ["C", 0.0, 0.6667, 0.5398], ["C", 0.0, 0.1667, 0.5398], ["Si", 0.1667, 0.5, 0.4977], ["Si", 0.3333, 0.8333, 0.4977], ["Si", 0.1667, 1.0, 0.4977], ["Si", 0.3333, 0.3333, 0.4977], ["Si", 0.5, 0.6667, 0.4977], ["Si", 0.5, 0.1667, 0.4977], ["Si", 0.6667, 0.5, 0.4977], ["Si", 0.8333, 0.8333, 0.4977], ["Si", 0.6667, 1.0, 0.4977], ["Si", 0.8333, 0.3333, 0.4977], ["Si", 0.0, 0.6667, 0.4977], ["Si", 0.0, 0.1667, 0.4977], ["C", 0.1667, 0.6667, 0.4837], ["C", 0.3333, 0.0, 0.4837], ["C", 0.1667, 0.1667, 0.4837], ["C", 0.3333, 0.5, 0.4837], ["C", 0.5, 0.8333, 0.4837], ["C", 0.5, 0.3333, 0.4837], ["C", 0.6667, 0.6667, 0.4837], ["C", 0.8333, 0.0, 0.4837], ["C", 0.6667, 0.1667, 0.4837], ["C", 0.8333, 0.5, 0.4837], ["C", 0.0, 0.8333, 0.4837], ["C", 0.0, 0.3333, 0.4837], ["Si", 0.1667, 0.6667, 0.4417], ["Si", 0.3333, 0.0, 0.4417], ["Si", 0.1667, 0.1667, 0.4417], ["Si", 0.3333, 0.5, 0.4417], ["Si", 0.5, 0.8333, 0.4417], ["Si", 0.5, 0.3333, 0.4417], ["Si", 0.6667, 0.6667, 0.4417], ["Si", 0.8333, 0.0, 0.4417], ["Si", 0.6667, 0.1667, 0.4417], ["Si", 0.8333, 0.5, 0.4417], ["Si", 0.0, 0.8333, 0.4417], ["Si", 0.0, 0.3333, 0.4417], ["C", 1.0, 0.5, 0.4278], ["C", 0.1667, 0.8333, 0.4278], ["C", 0.0, 0.0, 0.4278], ["C", 0.1667, 0.3333, 0.4278], ["C", 0.3333, 0.6667, 0.4278], ["C", 0.3333, 0.1667, 0.4278], ["C", 0.5, 0.5, 0.4278], ["C", 0.6667, 0.8333, 0.4278], ["C", 0.5, 1.0, 0.4278], ["C", 0.6667, 0.3333, 0.4278], ["C", 0.8333, 0.6667, 0.4278], ["C", 0.8333, 0.1667, 0.4278], ["Si", 1.0, 0.5, 0.3857], ["Si", 0.1667, 0.8333, 0.3857], ["Si", 0.0, 0.0, 0.3857], ["Si", 0.1667, 0.3333, 0.3857], ["Si", 0.3333, 0.6667, 0.3857], ["Si", 0.3333, 0.1667, 0.3857], ["Si", 0.5, 0.5, 0.3857], ["Si", 0.6667, 0.8333, 0.3857], ["Si", 0.5, 1.0, 0.3857], ["Si", 0.6667, 0.3333, 0.3857], ["Si", 0.8333, 0.6667, 0.3857], ["Si", 0.8333, 0.1667, 0.3857], ["C", 0.1667, 0.6667, 0.3716], ["C", 0.3333, 0.0, 0.3716], ["C", 0.1667, 0.1667, 0.3716], ["C", 0.3333, 0.5, 0.3716], ["C", 0.5, 0.8333, 0.3716], ["C", 0.5, 0.3333, 0.3716], ["C", 0.6667, 0.6667, 0.3716], ["C", 0.8333, 0.0, 0.3716], ["C", 0.6667, 0.1667, 0.3716], ["C", 0.8333, 0.5, 0.3716], ["C", 0.0, 0.8333, 0.3716], ["C", 0.0, 0.3333, 0.3716], ["H", 0.1667, 0.6667, 0.3478], ["H", 0.3333, 0.0, 0.3478], ["H", 0.1667, 0.1667, 0.3478], ["H", 0.3333, 0.5, 0.3478], ["H", 0.5, 0.8333, 0.3478], ["H", 0.5, 0.3333, 0.3478], ["H", 0.6667, 0.6667, 0.3478], ["H", 0.8333, 0.0, 0.3478], ["H", 0.6667, 0.1667, 0.3478], ["H", 0.8333, 0.5, 0.3478], ["H", 0.0, 0.8333, 0.3478], ["H", 0.0, 0.3333, 0.3478], ["Si", 0.0039, 0.5066, 0.9987], ["Si", 0.17, 0.8347, 0.9997], ["Si", 0.0033, 0.0064, 0.9982], ["Si", 0.1727, 0.3398, 0.0026], ["Si", 0.3398, 0.672, 0.0011], ["Si", 0.3291, 0.1639, 0.9997], ["Si", 0.503, 0.5014, 0.0029], ["Si", 0.666, 0.8394, 0.9986], ["Si", 0.5039, 0.0086, 0.9998], ["Si", 0.6715, 0.3418, 0.0005], ["Si", 0.8331, 0.6735, 0.0001], ["Si", 0.8413, 0.1761, 0.9987], ["C", 0.1698, 0.6687, 0.0133], ["C", 0.3339, 0.0013, 0.0143], ["C", 0.1666, 0.1699, 0.0145], ["C", 0.3381, 0.5047, 0.0152], ["C", 0.5023, 0.8399, 0.014], ["C", 0.5006, 0.3324, 0.0138], ["C", 0.6677, 0.6712, 0.0145], ["C", 0.8361, 0.0059, 0.0127], ["C", 0.6741, 0.1755, 0.0129], ["C", 0.8379, 0.5079, 0.0136], ["C", 0.0021, 0.8381, 0.0127], ["C", 0.0047, 0.3409, 0.0139], ["Si", 0.167, 0.667, 0.0559], ["Si", 0.3332, 0.9999, 0.056], ["Si", 0.1659, 0.1663, 0.0563], ["Si", 0.3341, 0.5008, 0.057], ["Si", 0.5005, 0.8347, 0.056], ["Si", 0.5, 0.3324, 0.0562], ["Si", 0.6672, 0.6679, 0.0563], ["Si", 0.8339, 0.0013, 0.0553], ["Si", 0.6683, 0.1681, 0.0557], ["Si", 0.8343, 0.5016, 0.056], ["Si", 0.0002, 0.8345, 0.0556], ["Si", 0.0003, 0.3344, 0.0561], ["C", 0.1667, 0.5, 0.0699], ["C", 0.3333, 0.8333, 0.0699], ["C", 0.1667, 1.0, 0.0699], ["C", 0.3333, 0.3333, 0.0699], ["C", 0.5, 0.6667, 0.0699], ["C", 0.5, 0.1667, 0.0699], ["C", 0.6667, 0.5, 0.0699], ["C", 0.8333, 0.8333, 0.0699], ["C", 0.6667, 1.0, 0.0699], ["C", 0.8333, 0.3333, 0.0699], ["C", 0.0, 0.6667, 0.0699], ["C", 0.0, 0.1667, 0.0699], ["Si", 0.1667, 0.5, 0.112], ["Si", 0.3333, 0.8333, 0.112], ["Si", 0.1667, 1.0, 0.112], ["Si", 0.3333, 0.3333, 0.112], ["Si", 0.5, 0.6667, 0.112], ["Si", 0.5, 0.1667, 0.112], ["Si", 0.6667, 0.5, 0.112], ["Si", 0.8333, 0.8333, 0.112], ["Si", 0.6667, 1.0, 0.112], ["Si", 0.8333, 0.3333, 0.112], ["Si", 0.0, 0.6667, 0.112], ["Si", 0.0, 0.1667, 0.112], ["C", 0.1667, 0.6667, 0.1261], ["C", 0.3333, 0.0, 0.1261], ["C", 0.1667, 0.1667, 0.1261], ["C", 0.3333, 0.5, 0.1261], ["C", 0.5, 0.8333, 0.1261], ["C", 0.5, 0.3333, 0.1261], ["C", 0.6667, 0.6667, 0.1261], ["C", 0.8333, 0.0, 0.1261], ["C", 0.6667, 0.1667, 0.1261], ["C", 0.8333, 0.5, 0.1261], ["C", 0.0, 0.8333, 0.1261], ["C", 0.0, 0.3333, 0.1261], ["Si", 0.1667, 0.6667, 0.1681], ["Si", 0.3333, 0.0, 0.1681], ["Si", 0.1667, 0.1667, 0.1681], ["Si", 0.3333, 0.5, 0.1681], ["Si", 0.5, 0.8333, 0.1681], ["Si", 0.5, 0.3333, 0.1681], ["Si", 0.6667, 0.6667, 0.1681], ["Si", 0.8333, 0.0, 0.1681], ["Si", 0.6667, 0.1667, 0.1681], ["Si", 0.8333, 0.5, 0.1681], ["Si", 0.0, 0.8333, 0.1681], ["Si", 0.0, 0.3333, 0.1681], ["C", 1.0, 0.5, 0.182], ["C", 0.1667, 0.8333, 0.182], ["C", 0.0, 0.0, 0.182], ["C", 0.1667, 0.3333, 0.182], ["C", 0.3333, 0.6667, 0.182], ["C", 0.3333, 0.1667, 0.182], ["C", 0.5, 0.5, 0.182], ["C", 0.6667, 0.8333, 0.182], ["C", 0.5, 1.0, 0.182], ["C", 0.6667, 0.3333, 0.182], ["C", 0.8333, 0.6667, 0.182], ["C", 0.8333, 0.1667, 0.182], ["Si", 1.0, 0.5, 0.2241], ["Si", 0.1667, 0.8333, 0.2241], ["Si", 0.0, 0.0, 0.2241], ["Si", 0.1667, 0.3333, 0.2241], ["Si", 0.3333, 0.6667, 0.2241], ["Si", 0.3333, 0.1667, 0.2241], ["Si", 0.5, 0.5, 0.2241], ["Si", 0.6667, 0.8333, 0.2241], ["Si", 0.5, 1.0, 0.2241], ["Si", 0.6667, 0.3333, 0.2241], ["Si", 0.8333, 0.6667, 0.2241], ["Si", 0.8333, 0.1667, 0.2241], ["C", 0.1667, 0.6667, 0.2381], ["C", 0.3333, 0.0, 0.2381], ["C", 0.1667, 0.1667, 0.2381], ["C", 0.3333, 0.5, 0.2381], ["C", 0.5, 0.8333, 0.2381], ["C", 0.5, 0.3333, 0.2381], ["C", 0.6667, 0.6667, 0.2381], ["C", 0.8333, 0.0, 0.2381], ["C", 0.6667, 0.1667, 0.2381], ["C", 0.8333, 0.5, 0.2381], ["C", 0.0, 0.8333, 0.2381], ["C", 0.0, 0.3333, 0.2381], ["H", 0.1667, 0.6667, 0.2619], ["H", 0.3333, 0.0, 0.2619], ["H", 0.1667, 0.1667, 0.2619], ["H", 0.3333, 0.5, 0.2619], ["H", 0.5, 0.8333, 0.2619], ["H", 0.5, 0.3333, 0.2619], ["H", 0.6667, 0.6667, 0.2619], ["H", 0.8333, 0.0, 0.2619], ["H", 0.6667, 0.1667, 0.2619], ["H", 0.8333, 0.5, 0.2619], ["H", 0.0, 0.8333, 0.2619], ["H", 0.0, 0.3333, 0.2619], ["O", 0.3388, 0.8836, 0.8611], ["O", 0.153, 0.0777, 0.7951], ["O", 0.1687, 0.2406, 0.8485], ["Al", 0.2427, 0.4233, 0.8258], ["Al", 0.0282, 0.1939, 0.9459], ["Al", 0.7816, 0.5193, 0.8843], ["Al", 0.5042, 0.7826, 0.9374], ["O", 0.5148, 0.5095, 0.8472], ["O", 0.4242, 0.9283, 0.8022], ["Al", 0.5292, 0.6896, 0.6798], ["Al", 0.3406, 0.3981, 0.7232], ["Al", 0.6574, 0.5097, 0.9459], ["O", 0.274, 0.0946, 0.7453], ["Al", 0.9075, 0.2394, 0.8214], ["N", 0.1372, 0.3128, 0.6496], ["O", 0.7581, 0.1743, 0.6924], ["O", 0.8162, 0.0858, 0.7998], ["Al", 0.6617, 0.0076, 0.668], ["Al", 0.5221, 0.6641, 0.8288], ["N", 0.1852, 0.7295, 0.7003], ["O", 0.2205, 0.482, 0.8637], ["O", 0.1039, 0.5596, 0.756], ["N", 0.9081, 0.2471, 0.8608], ["N", 0.4851, 0.9003, 0.9111], ["N", 0.0173, 0.0033, 0.6462], ["Al", 0.0218, 0.5586, 0.684], ["O", 0.9964, 0.5094, 0.6461], ["O", 0.0655, 0.4255, 0.6934], ["O", 0.8103, 0.553, 0.756], ["O", 0.4613, 0.3639, 0.7481], ["O", 0.0803, 0.3639, 0.8052], ["O", 0.3792, 0.1583, 0.8355], ["Al", 0.7412, 0.5484, 0.6723], ["O", 0.6517, 0.3888, 0.6469], ["Al", 0.6409, 0.41, 0.7626], ["Al", 0.144, 0.1485, 0.6718], ["O", 0.3037, 0.1444, 0.9645], ["O", 0.3413, 0.3518, 0.8032], ["Al", 0.0825, 0.2994, 0.8751], ["Al", 0.2506, 0.6345, 0.7264], ["N", 0.6393, 0.2456, 0.7477], ["O", 0.4057, 0.9889, 0.7198], ["Al", 0.3345, 0.63, 0.8865], ["Al", 0.6148, 0.6551, 0.8868], ["O", 0.4607, 0.4733, 0.6472], ["Al", 0.4537, 0.1748, 0.7302], ["N", 0.0044, 0.0116, 0.9586], ["O", 0.5436, 0.2731, 0.6963], ["O", 0.1865, 0.3491, 0.9651], ["Al", 0.0356, 0.8628, 0.662], ["Al", 0.475, 0.354, 0.8263], ["Al", 0.8287, 0.3568, 0.9383], ["O", 0.8793, 0.8405, 0.7975], ["O", 0.1758, 0.8334, 0.645], ["O", 0.9963, 0.5095, 0.9615], ["O", 0.8203, 0.1429, 0.6448], ["Al", 0.3124, 0.8129, 0.6663], ["N", 0.0848, 0.8397, 0.911], ["O", 0.6427, 0.616, 0.6887], ["O", 0.6444, 0.5179, 0.9077], ["Al", 0.2747, 0.2327, 0.7709], ["Al", 0.7937, 0.4479, 0.8188], ["O", 0.3527, 0.6577, 0.9646], ["O", 0.5614, 0.8667, 0.6962], ["Al", 0.4302, 0.0207, 0.8337], ["N", 0.3571, 0.5615, 0.7054], ["O", 0.349, 0.0447, 0.9169], ["O", 0.091, 0.2602, 0.9118], ["Al", 0.7694, 0.925, 0.7812], ["O", 0.8006, 0.826, 0.9063], ["Al", 0.9175, 0.7626, 0.8282], ["Al", 0.0284, 0.9353, 0.7723], ["Al", 0.8268, 0.8517, 0.9446], ["Al", 0.7423, 0.23, 0.8737], ["O", 0.6605, 0.9872, 0.756], ["O", 0.3501, 0.61, 0.8113], ["O", 0.9464, 0.6253, 0.8093], ["N", 0.816, 0.6779, 0.8623], ["O", 0.2092, 0.6752, 0.9071], ["O", 0.6258, 0.4112, 0.8027], ["Al", 0.7163, 0.2992, 0.7085], ["Al", 0.526, 0.9108, 0.8723], ["O", 0.5987, 0.0803, 0.8536], ["Al", 0.4311, 0.7784, 0.7898], ["O", 0.6041, 0.7832, 0.7977], ["O", 0.3301, 0.1681, 0.6455], ["O", 0.0841, 0.8177, 0.7562], ["N", 0.3348, 0.6633, 0.6504], ["Al", 0.9981, 0.1601, 0.7341], ["O", 0.8373, 0.4867, 0.6956], ["N", 0.5286, 0.7482, 0.8641], ["O", 0.9132, 0.2549, 0.7495], ["O", 0.6886, 0.3733, 0.9631], ["O", 0.8741, 0.6892, 0.6486], ["O", 0.0006, 0.1436, 0.6959], ["O", 0.8118, 0.3135, 0.801], ["O", 0.9225, 0.9912, 0.7525], ["Al", 0.4567, 0.3175, 0.6669], ["O", 0.12, 0.9547, 0.6949], ["O", 0.0518, 0.926, 0.8494], ["O", 0.7408, 0.388, 0.8564], ["N", 0.6962, 0.228, 0.9129], ["O", 0.3894, 0.7585, 0.7512], ["O", 0.8112, 0.6746, 0.9622], ["O", 0.1638, 0.8257, 0.9631], ["Al", 0.9848, 0.632, 0.768], ["Al", 0.7452, 0.175, 0.7699], ["Al", 0.1916, 0.9897, 0.9408], ["Al", 0.3473, 0.497, 0.9468], ["Al", 0.2402, 0.4834, 0.671], ["Al", 0.1815, 0.0973, 0.8339], ["O", 0.8757, 0.2103, 0.9617], ["Al", 0.0628, 0.6664, 0.9298], ["Al", 0.2049, 0.9078, 0.7232], ["O", 0.8952, 0.5204, 0.9141], ["O", 0.6558, 0.843, 0.6487], ["Al", 0.5171, 0.9154, 0.7308], ["O", 0.5125, 0.0234, 0.9647], ["O", 0.4981, 0.4889, 0.9653], ["N", 0.4456, 0.6053, 0.9152], ["O", 0.4879, 0.9786, 0.6492], ["Al", 0.0773, 0.3868, 0.7666], ["Al", 0.2791, 0.8709, 0.8982], ["N", 0.1803, 0.3084, 0.7487], ["Al", 0.5277, 0.0764, 0.927], ["Al", 0.9518, 0.8346, 0.8847], ["O", 0.3083, 0.2809, 0.6925], ["N", 0.6642, 0.8366, 0.9611], ["Al", 0.9538, 0.2516, 0.6734]]}, "structure_after_r2scan": {"lattice_angstrom": [[9.228, 5.328, 0.0], [-9.228, 5.328, 0.0], [0.0, 0.0, 44.943]], "sites_fractional": [["Si", 0.9984, 0.4993, 0.6099], ["Si", 0.1678, 0.83, 0.6078], ["Si", 0.002, 0.9997, 0.6094], ["Si", 0.1579, 0.3252, 0.6109], ["Si", 0.3328, 0.6613, 0.6114], ["Si", 0.328, 0.1629, 0.6084], ["Si", 0.4885, 0.491, 0.6107], ["Si", 0.665, 0.8322, 0.6112], ["Si", 0.4953, 0.9947, 0.6109], ["Si", 0.6625, 0.3416, 0.6105], ["Si", 0.8385, 0.6689, 0.61], ["Si", 0.83, 0.1612, 0.6082], ["C", 0.1671, 0.6635, 0.5958], ["C", 0.3329, 0.9977, 0.5957], ["C", 0.1649, 0.1659, 0.5945], ["C", 0.3272, 0.4952, 0.5962], ["C", 0.4984, 0.8308, 0.5964], ["C", 0.4955, 0.3306, 0.5951], ["C", 0.6643, 0.6626, 0.5988], ["C", 0.8308, 0.9953, 0.5953], ["C", 0.6619, 0.1676, 0.5982], ["C", 0.8324, 0.5006, 0.5961], ["C", 0.0005, 0.831, 0.5951], ["C", 0.9951, 0.3309, 0.5959], ["Si", 0.1671, 0.6657, 0.5538], ["Si", 0.3336, 0.9995, 0.5536], ["Si", 0.1664, 0.1672, 0.5535], ["Si", 0.3318, 0.4989, 0.5543], ["Si", 0.4995, 0.8328, 0.5543], ["Si", 0.499, 0.3331, 0.5536], ["Si", 0.6662, 0.666, 0.5548], ["Si", 0.8329, 0.9988, 0.5538], ["Si", 0.6651, 0.1669, 0.5545], ["Si", 0.8331, 0.5001, 0.5539], ["Si", 0.9999, 0.8327, 0.5534], ["Si", 0.9996, 0.333, 0.5539], ["C", 0.1667, 0.5, 0.5398], ["C", 0.3333, 0.8333, 0.5398], ["C", 0.1667, 1.0, 0.5398], ["C", 0.3333, 0.3333, 0.5398], ["C", 0.5, 0.6667, 0.5398], ["C", 0.5, 0.1667, 0.5398], ["C", 0.6667, 0.5, 0.5398], ["C", 0.8333, 0.8333, 0.5398], ["C", 0.6667, 1.0, 0.5398], ["C", 0.8333, 0.3333, 0.5398], ["C", 0.0, 0.6667, 0.5398], ["C", 0.0, 0.1667, 0.5398], ["Si", 0.1667, 0.5, 0.4977], ["Si", 0.3333, 0.8333, 0.4977], ["Si", 0.1667, 1.0, 0.4977], ["Si", 0.3333, 0.3333, 0.4977], ["Si", 0.5, 0.6667, 0.4977], ["Si", 0.5, 0.1667, 0.4977], ["Si", 0.6667, 0.5, 0.4977], ["Si", 0.8333, 0.8333, 0.4977], ["Si", 0.6667, 1.0, 0.4977], ["Si", 0.8333, 0.3333, 0.4977], ["Si", 0.0, 0.6667, 0.4977], ["Si", 0.0, 0.1667, 0.4977], ["C", 0.1667, 0.6667, 0.4837], ["C", 0.3333, 0.0, 0.4837], ["C", 0.1667, 0.1667, 0.4837], ["C", 0.3333, 0.5, 0.4837], ["C", 0.5, 0.8333, 0.4837], ["C", 0.5, 0.3333, 0.4837], ["C", 0.6667, 0.6667, 0.4837], ["C", 0.8333, 0.0, 0.4837], ["C", 0.6667, 0.1667, 0.4837], ["C", 0.8333, 0.5, 0.4837], ["C", 0.0, 0.8333, 0.4837], ["C", 0.0, 0.3333, 0.4837], ["Si", 0.1667, 0.6667, 0.4417], ["Si", 0.3333, 0.0, 0.4417], ["Si", 0.1667, 0.1667, 0.4417], ["Si", 0.3333, 0.5, 0.4417], ["Si", 0.5, 0.8333, 0.4417], ["Si", 0.5, 0.3333, 0.4417], ["Si", 0.6667, 0.6667, 0.4417], ["Si", 0.8333, 0.0, 0.4417], ["Si", 0.6667, 0.1667, 0.4417], ["Si", 0.8333, 0.5, 0.4417], ["Si", 0.0, 0.8333, 0.4417], ["Si", 0.0, 0.3333, 0.4417], ["C", 1.0, 0.5, 0.4278], ["C", 0.1667, 0.8333, 0.4278], ["C", 0.0, 0.0, 0.4278], ["C", 0.1667, 0.3333, 0.4278], ["C", 0.3333, 0.6667, 0.4278], ["C", 0.3333, 0.1667, 0.4278], ["C", 0.5, 0.5, 0.4278], ["C", 0.6667, 0.8333, 0.4278], ["C", 0.5, 1.0, 0.4278], ["C", 0.6667, 0.3333, 0.4278], ["C", 0.8333, 0.6667, 0.4278], ["C", 0.8333, 0.1667, 0.4278], ["Si", 1.0, 0.5, 0.3857], ["Si", 0.1667, 0.8333, 0.3857], ["Si", 0.0, 0.0, 0.3857], ["Si", 0.1667, 0.3333, 0.3857], ["Si", 0.3333, 0.6667, 0.3857], ["Si", 0.3333, 0.1667, 0.3857], ["Si", 0.5, 0.5, 0.3857], ["Si", 0.6667, 0.8333, 0.3857], ["Si", 0.5, 1.0, 0.3857], ["Si", 0.6667, 0.3333, 0.3857], ["Si", 0.8333, 0.6667, 0.3857], ["Si", 0.8333, 0.1667, 0.3857], ["C", 0.1667, 0.6667, 0.3716], ["C", 0.3333, 0.0, 0.3716], ["C", 0.1667, 0.1667, 0.3716], ["C", 0.3333, 0.5, 0.3716], ["C", 0.5, 0.8333, 0.3716], ["C", 0.5, 0.3333, 0.3716], ["C", 0.6667, 0.6667, 0.3716], ["C", 0.8333, 0.0, 0.3716], ["C", 0.6667, 0.1667, 0.3716], ["C", 0.8333, 0.5, 0.3716], ["C", 0.0, 0.8333, 0.3716], ["C", 0.0, 0.3333, 0.3716], ["H", 0.1667, 0.6667, 0.3478], ["H", 0.3333, 0.0, 0.3478], ["H", 0.1667, 0.1667, 0.3478], ["H", 0.3333, 0.5, 0.3478], ["H", 0.5, 0.8333, 0.3478], ["H", 0.5, 0.3333, 0.3478], ["H", 0.6667, 0.6667, 0.3478], ["H", 0.8333, 0.0, 0.3478], ["H", 0.6667, 0.1667, 0.3478], ["H", 0.8333, 0.5, 0.3478], ["H", 0.0, 0.8333, 0.3478], ["H", 0.0, 0.3333, 0.3478], ["Si", 0.0033, 0.5044, 0.9986], ["Si", 0.17, 0.8326, 0.9998], ["Si", 0.0024, 0.003, 0.9981], ["Si", 0.1718, 0.3371, 0.0023], ["Si", 0.3387, 0.6691, 0.0009], ["Si", 0.3282, 0.1607, 0.9992], ["Si", 0.5023, 0.4984, 0.0028], ["Si", 0.6648, 0.8363, 0.9983], ["Si", 0.5027, 0.0058, 0.9996], ["Si", 0.6706, 0.3383, 0.0004], ["Si", 0.8324, 0.6701, 0.0002], ["Si", 0.8406, 0.1734, 0.9987], ["C", 0.1694, 0.6664, 0.0133], ["C", 0.3339, 0.9995, 0.0143], ["C", 0.1663, 0.1677, 0.0143], ["C", 0.3374, 0.5021, 0.0151], ["C", 0.5013, 0.8375, 0.0138], ["C", 0.4998, 0.3296, 0.0137], ["C", 0.6671, 0.6687, 0.0144], ["C", 0.8352, 0.0031, 0.0126], ["C", 0.6732, 0.1725, 0.0129], ["C", 0.837, 0.5049, 0.0136], ["C", 0.0016, 0.8352, 0.0127], ["C", 0.0041, 0.3388, 0.0137], ["Si", 0.167, 0.6665, 0.0558], ["Si", 0.3332, 0.9996, 0.0559], ["Si", 0.1658, 0.166, 0.056], ["Si", 0.334, 0.5003, 0.0568], ["Si", 0.5003, 0.8342, 0.0558], ["Si", 0.4997, 0.3317, 0.0561], ["Si", 0.6669, 0.6674, 0.0562], ["Si", 0.8337, 0.0008, 0.0552], ["Si", 0.6682, 0.1677, 0.0556], ["Si", 0.8343, 0.5011, 0.0559], ["Si", 0.0, 0.834, 0.0555], ["Si", 0.0003, 0.3342, 0.0559], ["C", 0.1667, 0.5, 0.0699], ["C", 0.3333, 0.8333, 0.0699], ["C", 0.1667, 1.0, 0.0699], ["C", 0.3333, 0.3333, 0.0699], ["C", 0.5, 0.6667, 0.0699], ["C", 0.5, 0.1667, 0.0699], ["C", 0.6667, 0.5, 0.0699], ["C", 0.8333, 0.8333, 0.0699], ["C", 0.6667, 1.0, 0.0699], ["C", 0.8333, 0.3333, 0.0699], ["C", 0.0, 0.6667, 0.0699], ["C", 0.0, 0.1667, 0.0699], ["Si", 0.1667, 0.5, 0.112], ["Si", 0.3333, 0.8333, 0.112], ["Si", 0.1667, 1.0, 0.112], ["Si", 0.3333, 0.3333, 0.112], ["Si", 0.5, 0.6667, 0.112], ["Si", 0.5, 0.1667, 0.112], ["Si", 0.6667, 0.5, 0.112], ["Si", 0.8333, 0.8333, 0.112], ["Si", 0.6667, 1.0, 0.112], ["Si", 0.8333, 0.3333, 0.112], ["Si", 0.0, 0.6667, 0.112], ["Si", 0.0, 0.1667, 0.112], ["C", 0.1667, 0.6667, 0.1261], ["C", 0.3333, 0.0, 0.1261], ["C", 0.1667, 0.1667, 0.1261], ["C", 0.3333, 0.5, 0.1261], ["C", 0.5, 0.8333, 0.1261], ["C", 0.5, 0.3333, 0.1261], ["C", 0.6667, 0.6667, 0.1261], ["C", 0.8333, 0.0, 0.1261], ["C", 0.6667, 0.1667, 0.1261], ["C", 0.8333, 0.5, 0.1261], ["C", 0.0, 0.8333, 0.1261], ["C", 0.0, 0.3333, 0.1261], ["Si", 0.1667, 0.6667, 0.1681], ["Si", 0.3333, 0.0, 0.1681], ["Si", 0.1667, 0.1667, 0.1681], ["Si", 0.3333, 0.5, 0.1681], ["Si", 0.5, 0.8333, 0.1681], ["Si", 0.5, 0.3333, 0.1681], ["Si", 0.6667, 0.6667, 0.1681], ["Si", 0.8333, 0.0, 0.1681], ["Si", 0.6667, 0.1667, 0.1681], ["Si", 0.8333, 0.5, 0.1681], ["Si", 0.0, 0.8333, 0.1681], ["Si", 0.0, 0.3333, 0.1681], ["C", 1.0, 0.5, 0.182], ["C", 0.1667, 0.8333, 0.182], ["C", 0.0, 0.0, 0.182], ["C", 0.1667, 0.3333, 0.182], ["C", 0.3333, 0.6667, 0.182], ["C", 0.3333, 0.1667, 0.182], ["C", 0.5, 0.5, 0.182], ["C", 0.6667, 0.8333, 0.182], ["C", 0.5, 1.0, 0.182], ["C", 0.6667, 0.3333, 0.182], ["C", 0.8333, 0.6667, 0.182], ["C", 0.8333, 0.1667, 0.182], ["Si", 1.0, 0.5, 0.2241], ["Si", 0.1667, 0.8333, 0.2241], ["Si", 0.0, 0.0, 0.2241], ["Si", 0.1667, 0.3333, 0.2241], ["Si", 0.3333, 0.6667, 0.2241], ["Si", 0.3333, 0.1667, 0.2241], ["Si", 0.5, 0.5, 0.2241], ["Si", 0.6667, 0.8333, 0.2241], ["Si", 0.5, 1.0, 0.2241], ["Si", 0.6667, 0.3333, 0.2241], ["Si", 0.8333, 0.6667, 0.2241], ["Si", 0.8333, 0.1667, 0.2241], ["C", 0.1667, 0.6667, 0.2381], ["C", 0.3333, 0.0, 0.2381], ["C", 0.1667, 0.1667, 0.2381], ["C", 0.3333, 0.5, 0.2381], ["C", 0.5, 0.8333, 0.2381], ["C", 0.5, 0.3333, 0.2381], ["C", 0.6667, 0.6667, 0.2381], ["C", 0.8333, 0.0, 0.2381], ["C", 0.6667, 0.1667, 0.2381], ["C", 0.8333, 0.5, 0.2381], ["C", 0.0, 0.8333, 0.2381], ["C", 0.0, 0.3333, 0.2381], ["H", 0.1667, 0.6667, 0.2619], ["H", 0.3333, 0.0, 0.2619], ["H", 0.1667, 0.1667, 0.2619], ["H", 0.3333, 0.5, 0.2619], ["H", 0.5, 0.8333, 0.2619], ["H", 0.5, 0.3333, 0.2619], ["H", 0.6667, 0.6667, 0.2619], ["H", 0.8333, 0.0, 0.2619], ["H", 0.6667, 0.1667, 0.2619], ["H", 0.8333, 0.5, 0.2619], ["H", 0.0, 0.8333, 0.2619], ["H", 0.0, 0.3333, 0.2619], ["O", 0.3365, 0.8678, 0.861], ["O", 0.1436, 0.0553, 0.7943], ["O", 0.1655, 0.222, 0.8483], ["Al", 0.2422, 0.4054, 0.8255], ["Al", 0.0273, 0.1875, 0.9458], ["Al", 0.7736, 0.5026, 0.8842], ["Al", 0.5021, 0.7739, 0.9372], ["O", 0.4992, 0.4863, 0.8446], ["O", 0.4206, 0.9105, 0.8019], ["Al", 0.5242, 0.6779, 0.6797], ["Al", 0.3367, 0.3836, 0.7229], ["Al", 0.656, 0.5034, 0.9462], ["O", 0.2713, 0.0764, 0.7449], ["Al", 0.9037, 0.2194, 0.8209], ["N", 0.135, 0.3072, 0.649], ["O", 0.7563, 0.1624, 0.6923], ["O", 0.8128, 0.0664, 0.7993], ["Al", 0.6585, 0.9979, 0.6677], ["Al", 0.5169, 0.6468, 0.8284], ["N", 0.1817, 0.7139, 0.7004], ["O", 0.2167, 0.4652, 0.8634], ["O", 0.0987, 0.5395, 0.756], ["N", 0.9034, 0.2272, 0.8604], ["N", 0.483, 0.8906, 0.9109], ["N", 0.0214, 0.9978, 0.6458], ["Al", 0.0173, 0.5476, 0.684], ["O", 0.9971, 0.5059, 0.6458], ["O", 0.0601, 0.414, 0.6929], ["O", 0.8067, 0.5313, 0.7556], ["O", 0.4586, 0.3475, 0.7468], ["O", 0.0774, 0.3434, 0.805], ["O", 0.372, 0.1381, 0.8343], ["Al", 0.7397, 0.5409, 0.6721], ["O", 0.6502, 0.3832, 0.6464], ["Al", 0.6358, 0.3905, 0.7621], ["Al", 0.1458, 0.1491, 0.6698], ["O", 0.301, 0.1377, 0.9641], ["O", 0.3321, 0.3282, 0.8016], ["Al", 0.0793, 0.2823, 0.8745], ["Al", 0.245, 0.6178, 0.7266], ["N", 0.6334, 0.2259, 0.747], ["O", 0.4004, 0.9727, 0.7183], ["Al", 0.3311, 0.613, 0.886], ["Al", 0.6215, 0.6534, 0.8878], ["O", 0.4589, 0.466, 0.6468], ["Al", 0.4489, 0.1592, 0.7291], ["N", 0.0013, 0.0054, 0.9586], ["O", 0.5415, 0.2598, 0.6954], ["O", 0.185, 0.3444, 0.9648], ["Al", 0.0329, 0.8552, 0.6626], ["Al", 0.4661, 0.3324, 0.8248], ["Al", 0.8252, 0.347, 0.9381], ["O", 0.8697, 0.818, 0.797], ["O", 0.176, 0.8293, 0.6453], ["O", 0.9953, 0.5059, 0.9613], ["O", 0.8189, 0.1383, 0.6445], ["Al", 0.3109, 0.8053, 0.6672], ["N", 0.0835, 0.8279, 0.9108], ["O", 0.6402, 0.6075, 0.6883], ["O", 0.6418, 0.5085, 0.9081], ["Al", 0.2652, 0.2095, 0.77], ["Al", 0.7868, 0.4259, 0.8183], ["O", 0.3513, 0.6519, 0.9645], ["O", 0.5553, 0.8545, 0.6956], ["Al", 0.4258, 0.0031, 0.8333], ["N", 0.3526, 0.5476, 0.705], ["O", 0.3472, 0.0347, 0.9163], ["O", 0.0893, 0.2484, 0.9115], ["Al", 0.7622, 0.9057, 0.7805], ["O", 0.8001, 0.8174, 0.9064], ["Al", 0.9083, 0.7428, 0.8281], ["Al", 0.0183, 0.9117, 0.7719], ["Al", 0.8256, 0.8458, 0.9447], ["Al", 0.7399, 0.2154, 0.8734], ["O", 0.6564, 0.9695, 0.7552], ["O", 0.3445, 0.592, 0.8107], ["O", 0.9373, 0.605, 0.8095], ["N", 0.8067, 0.6638, 0.8626], ["O", 0.2073, 0.6621, 0.907], ["O", 0.6186, 0.3865, 0.802], ["Al", 0.7135, 0.2869, 0.7084], ["Al", 0.5239, 0.8966, 0.8719], ["O", 0.5951, 0.0661, 0.8532], ["Al", 0.4248, 0.7594, 0.7894], ["O", 0.597, 0.7638, 0.7968], ["O", 0.3293, 0.1647, 0.6448], ["O", 0.0786, 0.7971, 0.7564], ["N", 0.3355, 0.6577, 0.6503], ["Al", 0.9934, 0.1403, 0.7333], ["O", 0.8325, 0.4746, 0.6948], ["N", 0.5267, 0.7328, 0.8639], ["O", 0.9091, 0.2353, 0.749], ["O", 0.688, 0.3675, 0.9631], ["O", 0.8712, 0.6832, 0.6482], ["O", 0.0004, 0.1332, 0.695], ["O", 0.8085, 0.2942, 0.8004], ["O", 0.9162, 0.9705, 0.7516], ["Al", 0.4569, 0.3105, 0.6667], ["O", 0.107, 0.9298, 0.6965], ["O", 0.0457, 0.9064, 0.8488], ["O", 0.7388, 0.3736, 0.8561], ["N", 0.6939, 0.2189, 0.9124], ["O", 0.384, 0.7434, 0.7508], ["O", 0.8095, 0.6692, 0.9622], ["O", 0.1652, 0.8229, 0.9634], ["Al", 0.9805, 0.6119, 0.7683], ["Al", 0.7412, 0.1565, 0.7693], ["Al", 0.1917, 0.981, 0.9404], ["Al", 0.3466, 0.4911, 0.947], ["Al", 0.2356, 0.4762, 0.6707], ["Al", 0.1749, 0.0778, 0.833], ["O", 0.8753, 0.2069, 0.9615], ["Al", 0.0597, 0.654, 0.929], ["Al", 0.1988, 0.8888, 0.7235], ["O", 0.893, 0.5086, 0.9134], ["O", 0.6566, 0.8394, 0.6481], ["Al", 0.5118, 0.9006, 0.7305], ["O", 0.5115, 0.0206, 0.9644], ["O", 0.4972, 0.4836, 0.9653], ["N", 0.4451, 0.5971, 0.9153], ["O", 0.4873, 0.9737, 0.6489], ["Al", 0.0727, 0.366, 0.7664], ["Al", 0.2795, 0.8586, 0.8984], ["N", 0.1752, 0.2891, 0.7478], ["Al", 0.5259, 0.0675, 0.9265], ["Al", 0.9491, 0.8208, 0.8844], ["O", 0.3065, 0.269, 0.692], ["N", 0.6631, 0.8315, 0.9608], ["Al", 0.9494, 0.2401, 0.6737]]}, "definitions": "The barrier for holes is the channel's valence edge less the insulator's, and that for electrons is the insulator's conduction edge less the channel's. By our own rule, the glass's valence edge passes over one filled level for every 20 anions, which in oxides usually puts it 0.2 to 0.7 eV under the highest, and with nitrogen can put it further. Its conduction edge passes over up to as many empty levels that are spread over fewer than ten atoms.", "run_times": ["r²SCAN and HSE06 on the channel's crystal (8 atoms): 8 s on 16 vCPUs (Intel Xeon).", "melt, quench and vibrations of the glass with PET-MAD, 6 runs (130 atoms): 1,934 to 3,005 s each on 4 vCPUs (AMD EPYC).", "r²SCAN relaxation of the glass in the DFT code, 6 runs (130 atoms): 76 to 394 s each on 16 vCPUs (AMD EPYC, Intel Xeon).", "levels of the glass in the DFT code, once with HSE06 and twice with dielectric-dependent PBE0, 6 runs (130 atoms): 138 to 437 s each on 16 vCPUs (AMD EPYC, Intel Xeon).", "melt and quench of the insulator on the channel with PET-MAD, 10 runs (297 atoms): 1,316 to 2,734 s each on 16 vCPUs (AMD EPYC).", "r²SCAN relaxation of the stack in the DFT code, 10 runs (393 atoms): 137 to 563 s each on 16 vCPUs (AMD EPYC, Intel Xeon)."]}